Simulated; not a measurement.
{"formula": "Rb2CaCu3F12", "space_group": "C2/m", "property": "plasma frequency and Fermi velocity", "method": {"name": "r²SCAN", "program": "The DFT code and BoltzTraP2 26.3.1", "known_error": "In our tests on 28 metals, its plasma frequencies missed the measured ones by 13% in the median and were mostly too high, most of all in the magnets Fe and FeSn, at 1.7 and 2.6 times the measured."}, "notes": ["BoltzTraP2 interpolated the bands from 1630 irreducible k-points. The sums over the Fermi surface are at 300 K, without spin–orbit coupling. The plasma frequency is Drude's, unscreened. All electrons are taken to have one mean free path λ, which isn't calculated. Correlations that make electrons heavier are left out.", "These are the figures of the magnetic order that is given, and can change much with that order.", "The remaining notes are on the crystal's structure and ground state.", "Without a U, r²SCAN can turn an insulating oxide or halide with moments into a metal.", "r²SCAN can give a metal moments that are too large, or that the real one lacks, and can choose the wrong order."], "caution": "Some of these results are doubtful; see the notes after them.", "values": {"plasma_frequency_eV": 1.26, "rms_fermi_velocity_1e5_m_per_s": 1.84, "resistivity_times_mean_free_path_1e-16_ohm_m2": 75.1, "lowest_plasma_frequency_eV": 0.04, "highest_plasma_frequency_eV": 2.01, "resistivity_times_mean_free_path_along_best_axis_1e-16_ohm_m2": 36.4, "resistivity_times_mean_free_path_along_worst_axis_1e-16_ohm_m2": null, "spin_polarisation_of_current_percent": -61}, "structure": {"cell": {"a": 12.34, "b": 7.414, "c": 7.097, "beta": 123.93}, "sites": [["Rb", "4i", 0.3779, 0, 0.6029], ["Ca", "2a", 0, 0, 0], ["Cu", "2c", 0, 0, 0.5], ["Cu", "4e", 0.25, 0.25, 0], ["F", "4i", 0.1046, 0, 0.3878], ["F", "4i", 0.3052, 0, 0.0796], ["F", "8j", 0.0997, 0.1926, 0.7101], ["F", "8j", 0.1487, 0.2268, 0.1221]], "relaxed_in": "r²SCAN", "starting_structure": "a calculated one from the Alexandria database"}, "ground_state": {"method": "r²SCAN", "program": "dft", "energy_above_hull_meV_per_atom": 9, "magnetic_order": "ferrimagnetic", "kind_of_order_is_decided_in_this_method": false}, "notes_on_the_results": {"notes": ["The plasma frequency is 2.01 eV along b, 0.84 at 21° from the normal to the ab plane and 0.04 along [10−1], with a root mean square of 1.26.", "The resistivity times λ is 36.4 × 10⁻¹⁶ Ω m² along b, 80.1 at 21° from the normal to the ab plane and 29000 along [10−1], with a harmonic mean of 75.1. A product of over 999 isn't given as a value, since it is only rough, and the k-mesh's noise can make it far too low.", "The mean plasma frequency is 0.55 eV for the majority spin and 1.13 eV for the minority spin, which add in squares. In these sums the two spins have 0.21 and 0.06 states per eV and atom, with root-mean-square velocities of 0.91 and 3.64 × 10⁵ m/s. With one relaxation time, the current's spin polarisation is 61%, in favour of the minority spin.", "A plasma frequency under 0.2 eV may be mostly the k-mesh's noise.", "The remaining notes are on the crystal's structure and ground state.", "The crystal's relaxation began in space group R-3m with 18 atoms in the primitive cell, and didn't keep that symmetry.", "The magnetic order is undecided, since the lowest states are too close to rank with confidence.", "A non-collinear magnetic order, of which none was calculated, is likely to be lower.", "The ground state's Fermi level lies about 0.5 eV above a gap of about 0.5 eV, with 1 electron between them for every 18 atoms."]}, "run_times": {"this_property": ["r²SCAN single point with band energies, 11 runs (18 atoms, 400 k-points, spin-polarised): from 54 s (bands at 230 k-points) to 2.3 min (bands at 88 k-points) on 16 vCPUs (Intel Xeon), summing to 17 min.", "BoltzTraP2, band interpolation and Boltzmann transport, 4 runs (18 atoms, 3 bands): from 3 s (88 irreducible k-points) to 11 s (1,630 irreducible k-points) on 4 vCPUs (AMD EPYC), summing to 22 s.", "Together these used 4.6 vCPU-hours."]}}